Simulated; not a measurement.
{"formula": "Sr2Bi2O5", "space_group": "Pnma", "property": "phonon spectrum", "method": {"name": "harmonic phonons by finite displacements in r²SCAN", "program": "The DFT code for the forces and phonopy 4.13 for the interpolation, with our own scripts for the force constants and sums", "known_error": "In our tests of r²SCAN on insulators without moments, the highest optical frequency at Γ, without any longitudinal shift, was typically 1.3% from the measured one (91 crystals) and the entropy at 298 K 1.2% (62), with nine in ten within about 6 and 4%, but one soft polar mode was 30% too low."}, "notes": ["The force constants are from frozen waves at 8 distinct wavevectors, on a superlattice that is at least 12 Å across.", "The LO–TO splitting is from Born charges and ε∞ found by perturbation theory with r²SCAN.", "The optical frequencies at Γ are without the shift of the longitudinal modes.", "The sums over the modes are given whether or not the crystal survives to each temperature, and leave out anharmonicity and thermal expansion.", "An instability between the calculated wavevectors could be missed, as could a weak one to a uniform strain.", "The Debye temperature is that of a Debye spectrum with the same mean frequency, and can lie far from the usual one, which rests on the sound waves.", "The dispersion's lines are in the reciprocal axes of the conventional cell, and run from Γ up to the wave that doubles the primitive cell. A point with * is interpolated, which is least sure for the lowest branches, and can make a real mode imaginary. At ζ = 0 the longitudinal modes have their shift for that direction. Only the lowest and the highest modes are listed, and … stands for the rest.", "Wavevectors q are in the reciprocal axes of the conventional cell.", "The vibrations are calculated without spin–orbit coupling, which can shift them with such heavy atoms."], "caution": "The crystal's structure or ground state is in some doubt; see the notes after the results.", "structure": {"cell": {"a": 14.389, "b": 6.184, "c": 7.671}, "sites": [["Sr", "4c", 0.0533, 0.25, 0.1233], ["Sr", "4c", 0.0661, 0.25, 0.6267], ["Bi", "4c", 0.3089, 0.25, 0.3691], ["Bi", "4c", 0.3162, 0.25, 0.8837], ["O", "4c", 0.2582, 0.25, 0.6283], ["O", "8d", 0.0863, 0.5102, 0.3674], ["O", "8d", 0.0928, 0.511, 0.8821]], "relaxed_in": "r²SCAN", "starting_structure": "a calculated one from the Materials Project"}, "values": {"has_imaginary_modes": false, "highest_frequency_cm-1": 668, "optical_frequencies_at_gamma_cm-1": [31, 41, 41, 48, 50, 50, 56, 64, 65, 68, 69, 69, 71, 81, 82, 87, 88, 89, 90, 91, 104, 112, 112, 116, 123, 124, 124, 125, 126, 127, 128, 131, 132, 133, 139, 141, 146, 146, 148, 150, 159, 166, 168, 170, 175, 179, 179, 179, 181, 183, 184, 190, 195, 205, 205, 220, 221, 224, 225, 251, 251, 251, 253, 256, 256, 269, 270, 273, 275, 277, 279, 290, 301, 311, 315, 323, 329, 330, 346, 352, 362, 368, 372, 379, 393, 522, 525, 525, 528, 535, 535, 544, 546, 550, 551, 551, 557, 616, 617, 623, 634, 634, 652, 655, 665], "highest_longitudinal_frequency_at_gamma_cm-1": 668, "frequencies_at_zone_boundary_cm-1": {"q = (1/2, 0, 0)": [20, 20, 25, 25, 34, 34, 41, 41, 61, 61, 65, 65, 66, 66, 69, 69, 85, 85, 88, 88, 92, 92, 92, 92, 113, 113, 114, 114, 122, 122, 127, 127, 128, 128, 133, 133, 140, 140, 144, 144, 148, 148, 156, 156, 172, 172, 173, 173, 179, 179, 181, 181, 183, 183, 193, 193, 205, 205, 220, 220, 225, 225, 251, 251, 252, 252, 256, 256, 271, 271, 276, 276, 278, 278, 294, 294, 317, 317, 329, 329, 345, 345, 365, 365, 376, 376, 396, 396, 525, 525, 525, 525, 535, 535, 545, 545, 550, 550, 554, 554, 616, 616, 634, 634, 653, 653, 667, 667], "q = (0, 0, 1/2)": [38, 38, 41, 41, 49, 49, 56, 56, 63, 63, 69, 69, 69, 69, 76, 76, 80, 80, 81, 81, 94, 94, 113, 113, 115, 115, 118, 118, 122, 122, 122, 122, 130, 130, 136, 136, 139, 139, 148, 148, 151, 151, 152, 152, 159, 159, 163, 163, 170, 170, 171, 171, 179, 179, 186, 186, 205, 205, 218, 218, 243, 243, 246, 246, 262, 262, 266, 266, 267, 267, 278, 278, 281, 281, 302, 302, 319, 319, 322, 322, 342, 342, 359, 359, 362, 362, 375, 375, 531, 531, 537, 537, 545, 545, 551, 551, 556, 556, 578, 578, 617, 617, 638, 638, 653, 653, 654, 654], "q = (0, 1/2, 0)": [40, 40, 43, 43, 44, 44, 56, 56, 59, 59, 61, 61, 74, 74, 75, 75, 76, 76, 90, 90, 91, 91, 93, 93, 108, 108, 109, 109, 116, 116, 119, 119, 134, 134, 135, 135, 137, 137, 144, 144, 154, 154, 165, 165, 170, 170, 177, 177, 178, 178, 187, 187, 213, 213, 215, 215, 238, 238, 240, 240, 241, 241, 245, 245, 256, 256, 256, 256, 275, 275, 277, 277, 286, 286, 287, 287, 311, 311, 326, 326, 331, 331, 340, 340, 351, 351, 354, 354, 526, 526, 526, 526, 560, 560, 560, 560, 593, 593, 610, 610, 621, 621, 622, 622, 631, 631, 634, 634], "q = (1/2, 0, 1/2)": [40, 40, 44, 44, 44, 44, 50, 50, 64, 64, 70, 70, 76, 76, 78, 78, 79, 79, 80, 80, 96, 96, 103, 103, 114, 114, 116, 116, 126, 126, 129, 129, 134, 134, 136, 136, 139, 139, 143, 143, 148, 148, 152, 152, 163, 163, 164, 164, 169, 169, 169, 169, 180, 180, 185, 185, 206, 206, 218, 218, 244, 244, 244, 244, 265, 265, 266, 266, 270, 270, 274, 274, 278, 278, 293, 293, 319, 319, 328, 328, 353, 353, 354, 354, 360, 360, 375, 375, 532, 532, 535, 535, 546, 546, 554, 554, 554, 554, 573, 573, 622, 622, 636, 636, 653, 653, 654, 654], "q = (1/2, 1/2, 0)": [41, 41, 41, 41, 49, 49, 49, 49, 61, 61, 61, 61, 74, 74, 74, 74, 84, 84, 84, 84, 92, 92, 92, 92, 109, 109, 109, 109, 118, 118, 118, 118, 133, 133, 133, 133, 142, 142, 142, 142, 156, 156, 156, 156, 177, 177, 177, 177, 182, 182, 182, 182, 214, 214, 214, 214, 239, 239, 239, 239, 243, 243, 243, 243, 256, 256, 256, 256, 275, 275, 275, 275, 287, 287, 287, 287, 317, 317, 317, 317, 337, 337, 337, 337, 353, 353, 353, 353, 526, 526, 526, 526, 560, 560, 560, 560, 601, 601, 601, 601, 621, 621, 621, 621, 633, 633, 633, 633], "q = (0, 1/2, 1/2)": [44, 44, 53, 53, 59, 59, 63, 63, 64, 64, 69, 69, 70, 70, 74, 74, 83, 83, 83, 83, 98, 98, 102, 102, 110, 110, 116, 116, 122, 122, 132, 132, 139, 139, 142, 142, 142, 142, 145, 145, 146, 146, 152, 152, 157, 157, 159, 159, 170, 170, 177, 177, 212, 212, 213, 213, 236, 236, 237, 237, 255, 255, 259, 259, 262, 262, 267, 267, 267, 267, 277, 277, 284, 284, 287, 287, 309, 309, 323, 323, 334, 334, 334, 334, 344, 344, 352, 352, 531, 531, 532, 532, 574, 574, 586, 586, 589, 589, 598, 598, 606, 606, 610, 610, 644, 644, 644, 644], "q = (1/2, 1/2, 1/2)": [49, 49, 49, 49, 58, 58, 58, 58, 67, 67, 67, 67, 75, 75, 75, 75, 80, 80, 80, 80, 100, 100, 100, 100, 112, 112, 112, 112, 128, 128, 128, 128, 140, 140, 140, 140, 143, 143, 143, 143, 148, 148, 148, 148, 161, 161, 161, 161, 172, 172, 172, 172, 213, 213, 213, 213, 237, 237, 237, 237, 255, 255, 255, 255, 266, 266, 266, 266, 270, 270, 270, 270, 286, 286, 286, 286, 316, 316, 316, 316, 333, 333, 333, 333, 349, 349, 349, 349, 532, 532, 532, 532, 579, 579, 579, 579, 594, 594, 594, 594, 609, 609, 609, 609, 644, 644, 644, 644]}, "dispersion_cm-1": {"(ζ, 0, 0)": {"ζ = 0": [0, 0, 0, 31, 41, 41, 48, 50, 50, 56, 64, 65, 68, 69, 69, 71, 81, "…", 634, 652, 655, 665, 668], "ζ = 1/4*": [10, 13, 18, 28, 37, 41, 41, 46, 57, 58, 63, 65, 67, 69, 69, "…", 634, 652, 654, 666, 668], "ζ = 1/2": [20, 20, 25, 25, 34, 34, 41, 41, 61, 61, 65, 65, 66, 66, 69, 69, 85, 85, 88, 88, 92, 92, 92, 92, 113, 113, 114, 114, 122, 122, "…", 554, 554, 616, 616, 634, 634, 653, 653, 667, 667]}, "(0, ζ, 0)": {"ζ = 0": [0, 0, 0, 31, 41, 41, 48, 50, 50, 56, 64, 65, 68, 69, 69, 71, 81, "…", 634, 635, 652, 655, 665], "ζ = 1/4*": [25, 30, 34, 41, 42, 43, 48, 54, 56, 58, 66, 67, 73, 75, 75, "…", 630, 630, 637, 644, 660], "ζ = 1/2": [40, 40, 43, 43, 44, 44, 56, 56, 59, 59, 61, 61, 74, 74, 75, 75, 76, 76, 90, 90, 91, 91, 93, 93, 108, 108, 109, 109, 117, 117, "…", 610, 610, 621, 621, 622, 622, 631, 631, 634, 634]}, "(0, 0, ζ)": {"ζ = 0": [0, 0, 0, 31, 41, 41, 48, 50, 50, 56, 64, 65, 68, 69, 69, 71, 81, "…", 634, 650, 652, 655, 665], "ζ = 1/4*": [20, 21, 40, 45, 47, 50, 50, 52, 52, 59, 62, 64, 66, 71, 73, "…", 640, 642, 656, 656, 657], "ζ = 1/2": [38, 38, 41, 41, 49, 49, 56, 56, 63, 63, 69, 69, 69, 69, 76, 76, 80, 80, 81, 81, 94, 94, 113, 113, 115, 115, 118, 118, 122, 122, "…", 578, 578, 617, 617, 638, 638, 653, 653, 654, 654]}}, "density_of_states": {"bin_width_cm-1": 40, "percent_of_modes": [2, 14, 11, 14, 9, 6, 11, 5, 7, 2, 0, 0, 0, 7, 4, 5, 3]}, "mean_frequency_cm-1": 254, "mean_frequency_by_element_cm-1": {"Sr": 138, "Bi": 114, "O": 357}, "debye_temperature_of_the_mean_frequency_K": 488, "widest_gap_cm-1": 123, "branch_groups": [{"branches": 88, "range_cm-1": [0, 399], "kinetic_energy_percent": {"O": 47, "Sr": 27, "Bi": 26}}, {"branches": 20, "range_cm-1": [522, 668], "kinetic_energy_percent": {"O": 95}}], "zero_point_energy_meV_per_atom": 47.3, "vibrational_free_energy_meV_per_atom": {"50 K": 47, "100 K": 43, "200 K": 27, "298 K": 1, "600 K": -116, "1000 K": -329}, "vibrational_entropy_J_per_K_mol_atoms": {"50 K": 3.6, "100 K": 10.0, "200 K": 20.8, "298 K": 28.8, "600 K": 44.7, "1000 K": 57.1}, "isochoric_heat_capacity_J_per_K_mol_atoms": {"50 K": 6.2, "100 K": 12.4, "200 K": 18.6, "298 K": 21.3, "600 K": 23.9, "1000 K": 24.5}, "isochoric_specific_heat_at_298_K_J_per_g_K": 0.285, "mean_on_site_force_constant_N_per_m": {"Sr": 111, "Bi": 322, "O": 148}, "rms_displacement_along_one_axis_at_298_K_Å": {"Sr": 0.092, "Bi": 0.092, "O": 0.113}, "rms_displacement_along_one_axis_at_0_K_Å": {"Sr": 0.041, "Bi": 0.033, "O": 0.064}, "rms_displacement_by_axis_at_298_K_Å": {"Sr": {"a": 0.104, "b": 0.084, "c": 0.087}, "Bi": {"a": 0.096, "b": 0.092, "c": 0.09}, "O": {"a": 0.118, "b": 0.112, "c": 0.11}}}, "measured": ["Measured on Sr2Bi2O5 (phase not stated): heat capacity 201.9 J/(mol K) (298.15 K).", "Measured on Sr2Bi2O5 (phase not stated): standard entropy 261.2 J/(mol K) (298.15 K, low-temperature heat capacity)."], "ground_state": {"method": "r²SCAN", "program": "dft", "energy_above_hull_meV_per_atom": 0, "magnetic_order": "none"}, "notes_on_the_results": {"notes": ["The zone's boundary is listed only where a wave doubles the cell. The softest mode there has 65% of its kinetic energy on Bi, 24% on Sr and 11% on O, and moves the atoms mostly along c.", "The remaining notes are on the crystal's structure and ground state.", "Learned potentials relaxed some other structures of this formula and put them higher, and DFT didn't calculate them, so one may still be lower.", "Without spin–orbit coupling, a wide gap in r²SCAN of an oxide of Bi is typically within about 10% of the measured edge of absorption."]}, "run_times": {"this_property": ["r²SCAN single point (36 atoms, 32 k-points): 47 s on 4 vCPUs (AMD EPYC).", "r²SCAN single point, 138 runs: from 17 s (36 atoms, 32 k-points) to 2.8 min (72 atoms, 16 k-points) on 16 vCPUs, summing to 2.4 h.", "r²SCAN DFPT permittivity and Born charges with their ground state (36 atoms, 24 k-points, further k-points of its own for the field's response): 96 s on 16 vCPUs (AMD EPYC).", "phonopy, phonon spectrum and thermal properties from given force constants (36 atoms): 7 s on 4 vCPUs (AMD EPYC).", "phonopy, phonon density of states from given force constants (36 atoms): 3 s on 4 vCPUs (AMD EPYC).", "phonopy, phonon dispersion from given force constants (36 atoms): 2 s on 4 vCPUs (AMD EPYC).", "Together these used 39 vCPU-hours."]}}